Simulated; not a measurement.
{"formula": "Sc6NiSb2", "space_group": "P-62m", "property": "relaxed structure and formation energy", "method": {"name": "r²SCAN", "program": "dft", "known_error": "On magnetic metals in our tests, it missed measured formation enthalpies by 0.08 eV per atom and volumes by 2% on average. Its competing phases and elements may have used any of our builds. Put on one zero, their energies agreed within 0.13 meV per atom in nine of ten, but about one magnetic run in fifty ended in another state."}, "notes": ["A learned potential took the relaxation's first steps, and DFT finished it. No distortion of lower symmetry was looked for, except any that an order of spins or orbitals brings, so the crystal may be unstable against one.", "The values with spin–orbit coupling rest on a further run, with no atom moved and the spins started along c. All the others leave it out.", "The hull is built from a list of measured and predicted phases of these elements, in the same method. Most of those were relaxed by a learned potential and then loosely by DFT, which in a few left the potential's cell as it was.", "In our tests the cohesive energies of 22 transition metals missed by 0.4 eV per atom on average, and a compound carries its elements' errors in proportion.", "The states at the Fermi level are averaged over about 0.1 eV.", "A label such as Sc1 counts that element's sites, in the structure's order.", "The formation energy is relative to hcp Sc (ferromagnetic in r²SCAN, unlike the real metal; the moments lower that metal by about 40 meV per Sc atom), ferromagnetic fcc Ni and rhombohedral Sb.", "Our list of phases has no other structure of this formula, so none was compared.", "r²SCAN can give a metal moments that are too large, or that the real one lacks, and can choose the wrong order."], "structure": {"cell": {"a": 7.696, "c": 3.855}, "sites": [["Sc", "3f", 0.3977, 0, 0], ["Sc", "3g", 0.7641, 0, 0.5], ["Ni", "1a", 0, 0, 0], ["Sb", "2d", "1/3", "2/3", 0.5]], "relaxed_in": "r²SCAN", "before_relaxation": {"source": "a calculated one from the Open Quantum Materials Database", "space_group": "P-62m", "cell": {"a": 7.721, "c": 3.818}, "sites": [["Sc", "3f", 0.3931, 0, 0], ["Sc", "3g", 0.7609, 0, 0.5], ["Ni", "1a", 0, 0, 0], ["Sb", "2d", "1/3", "2/3", 0.5]]}}, "values": {"formation_energy_eV_per_atom": -0.704, "energy_above_hull_meV_per_atom": 9, "cohesive_energy_eV_per_atom": 4.47, "band_gap_eV": 0.0, "states_at_fermi_level_per_eV_per_atom": 0.66, "unenhanced_sommerfeld_coefficient_mJ_per_K2_per_mol_of_atoms": 1.55, "density_g_per_cm3": 4.8, "volume_Å3_per_atom": 21.97, "magnetic_order": "ferromagnetic", "kind_of_order_is_decided_in_this_method": true, "net_moment_μB_per_formula_unit": 4.31, "formation_energy_with_spin_orbit_eV_per_atom": -0.704, "band_gap_with_spin_orbit_eV": 0.0, "states_at_fermi_level_with_spin_orbit_per_eV_per_atom": 0.67, "dimensions_of_bonding": 3, "is_polar": false, "nearest_neighbours_Å": {"Sc–Ni": 2.65, "Sc–Sb": 3.01}, "neighbours": {"Sc1": "4 Sb at 3.04 Å, 1 Ni at 3.06 Å and 6 Sc (4 at 3.29 and 2 at 3.42 Å)", "Sc2": "2 Ni at 2.65 Å (93° apart), 2 Sb at 3.01 Å and 8 Sc (2 at 3.14, 4 at 3.29 and 2 at 3.42 Å)", "Ni": "9 Sc (6 at 2.65 and 3 at 3.06 Å)", "Sb": "9 Sc (3 at 3.01 and 6 at 3.04 Å)"}, "shortest_distances_of_other_pairs_Å": {"Ni–Ni": 3.85, "Sb–Sb": 3.85}, "lowest_mixture_of_other_formulas": [{"formula": "Sc2Sb", "space_group": "P4/nmm", "share_of_atoms": 0.6, "formation_energy_eV_per_atom": -0.899, "structure_is_from": "the Materials Project"}, {"formula": "Sc12Ni5Sb", "space_group": "Immm", "share_of_atoms": 0.4, "formation_energy_eV_per_atom": -0.435, "structure_is_from": "Alexandria"}], "energy_above_that_mixture_meV_per_atom": 9}, "notes_on_the_results": {"notes": ["The relaxed crystal is itself among the listed phases, one built by analogy with a form of Sc₆FeSb₂."]}, "run_times": {"relaxation_and_ground_state": ["The learned potential PET-OMat, first guess at the structure, which DFT may not use (9 atoms): 8 s on 4 vCPUs (AMD EPYC).", "r²SCAN single point, 11 runs (9 atoms): from 14 s (250 k-points, light settings) to 65 s (637 k-points, spin-polarised) on 4 vCPUs (AMD EPYC), summing to 6.5 min.", "r²SCAN single point, 6 runs (18 atoms, spin-polarised): from 17 s (5×5×5 k-mesh, light settings) to 66 s (312 k-points) on 16 vCPUs (AMD EPYC), summing to 3.7 min.", "r²SCAN relaxation, 3 runs (spin-polarised, 5 steps): from 20 s (9 atoms, 250 k-points) to 52 s (18 atoms, 120 k-points) on 16 vCPUs (AMD EPYC), summing to 1.9 min.", "r²SCAN single point with band energies (9 atoms, 624 k-points, bands at 128 k-points, spin-polarised): 40 s on 16 vCPUs (AMD EPYC).", "r²SCAN single point with density of states (9 atoms, 128 k-points, 1,024-point k-mesh for the density of states, spin-polarised): 15 s on 16 vCPUs (AMD EPYC).", "r²SCAN+SOC single point with density of states (9 atoms, 128 k-points, 1,024-point k-mesh for the density of states): 46 s on 16 vCPUs (AMD EPYC).", "Together these used 2.4 vCPU-hours."]}}